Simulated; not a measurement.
{"formula": "Ca2CuAuN", "space_group": "P2_1/m", "property": "orbital make-up of the electronic states", "method": {"name": "r²SCAN, with Löwdin's projections of the states", "program": "our DFT code", "known_error": "In our tests on 61 crystals, our DFT code and VASP agreed within 0.05 eV on a centre and 1 point on a share nine times in ten, but another choice of orbitals often changes a share by 10 to 60% of itself, and typically moves a centre by 0.1 eV, or by 0.3 for an early metal's d and 0.7 for a metal's p."}, "notes": ["Our DFT code projects the states on free atoms' orbitals, made orthogonal by Löwdin's method, and our own script averages over energy, so counts and shares are approximate.", "A shell's centre is the mean energy of the middle 80% of its filled states, over all its element's atoms, and its marks are the means around their 10% and 90% points. Its count includes its share of the bonds, so a formally empty shell has one too.", "What a shell has below the lowest energy that is counted, as in the 2s bands of N, O and F, is left out, so its count can be short.", "Energies are from the Fermi level, and states are counted down to −12 eV. A shell may have gaps between its marks, so its centre is a mean and needn't be a level. Weight in a distant band can pull a mark far out, and the centre too.", "Densities of states are of both spins, and are converged to about 5%, except beside narrow peaks and in dips. Those at the Fermi level are averaged over about 0.1 eV, so beside a steep edge they take in its tail.", "The empty d shell of Ca is projected on for the shares, and not for the counts.", "The d shell of Ca is wide enough to take in part of the neighbours' states, so its weight at the Fermi level can be too high.", "These states are calculated without spin–orbit coupling, which would split Au 5d."], "caution": "Some of these results are doubtful; see the notes after them.", "values": {"filled_shells": {"Cu 3d": {"electrons_per_atom": 9.7, "centre_eV": -3.19, "lower_mark_eV": -4.8, "upper_mark_eV": -1.8}, "Au 5d": {"electrons_per_atom": 9.8, "centre_eV": -4.96, "lower_mark_eV": -5.5, "upper_mark_eV": -3.7}, "N 2p": {"electrons_per_atom": 4.8, "centre_eV": -2.82, "lower_mark_eV": -4.4, "upper_mark_eV": -1.4}}, "states_at_the_fermi_level_per_eV_per_atom": 0.48, "mean_states_per_eV_per_atom_in_ranges_from_the_fermi_level": {"−1.5 to 0 eV": 0.25, "−0.3 to 0 eV": 0.34, "0 to 0.3 eV": 0.43, "0 to 1.5 eV": 0.47}, "shares_at_the_fermi_level_percent": {"Ca 3d": 27, "N 2p": 17, "Cu 3d": 9, "Au 5d": 2, "the rest": 45}, "states_at_the_fermi_level_per_eV_per_atom_of_its_element": {"Ca 3d": 0.32, "Cu 3d": 0.21, "Au 5d": 0.047, "N 2p": 0.41}}, "structure": {"cell": {"a": 6.781, "b": 3.745, "c": 8.115, "beta": 108.14}, "sites": [["Ca", "2e", 0.1829, 0.25, 0.3695], ["Ca", "2e", 0.1903, 0.25, 0.9669], ["Cu", "2e", 0.5419, 0.25, 0.7556], ["Au", "2e", 0.7126, 0.25, 0.3083], ["N", "2e", 0.8291, 0.25, 0.832]], "relaxed_in": "r²SCAN", "starting_structure": "a calculated one from the Alexandria database"}, "ground_state": {"method": "r²SCAN", "program": "our DFT code", "energy_above_hull_meV_per_atom": 86, "magnetic_order": "none"}, "notes_on_the_results": {"notes": ["Within 1.5 eV of the Fermi level the density of states, per eV and atom and averaged over about 0.1 eV, is highest (1.21) at the lower end of that range. Within 1.5 eV of the Fermi level it is lowest (0.039) at −1.15 eV.", "The rest of the states lies in shells that aren't named, such as most elements' outer s, or in no orbital, as between the atoms. At the Fermi level it is so large that the named shells are a poor description. Most metals' empty p shells aren't projected on, so their neighbours' counts and shares take in part of that weight."]}, "run_times": {"this_property": ["Our DFT code, r²SCAN single point with density of states, 2 runs (10 atoms, 300 k-points, 1,620-point k-mesh for the density of states): 40 to 61 s each on 16 vCPUs (Intel Xeon).", "Of these, the runs added for the analysis of the shells (methods run: r²SCAN) used 11 vCPU-minutes.", "Of these, the runs added for the analysis of the Fermi level (methods run: r²SCAN) used 16 vCPU-minutes.", "A calculation may also rest on runs that weren't added for it."]}}